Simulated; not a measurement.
{"material": "AlN with Mg on 8.33% of the cation sites and Hf on 8.33% of the cation sites, as a (0001) film at -2% biaxial strain", "wanted": "its permittivity, stiffness and piezoelectric constants", "series": ["AlN with 4 Mg on cation sites and 4 X on cation sites, in a cell of 48 formula units, as a film at -2% strain: the element X changes", "AlN with 4 Mg on cation sites and 4 Hf on cation sites, in a cell of 48 formula units, as a film: the strain changes", "AlN with 4 X on cation sites and 4 Hf on cation sites, in a cell of 48 formula units, as a film at -2% strain: the element X changes", "AlN with n Mg on cation sites and n Hf on cation sites, in a cell of 48 formula units, as a film at -2% strain: the number n changes"], "method": "Plane-wave PAW DFT in our DFT code, at 0 K, in a neutral periodic cell of 48 formula units, Al40Mg4Hf4N48, with a smooth cutoff centred at 570 eV (510 in HSE06). Structures were searched with the learned potential PET-MAD, and relaxed on the forces of r²SCAN+rVV10. The cations are in one fixed quasi-random arrangement. The film is a bulk cell with no surfaces, whose plane is held at this strain from the same composition's stress-free wurtzite phase (positive is tensile). Its height is free. Values in r²SCAN, PBEsol and LDA are each relaxed again in that functional, on its own lattice. Gaps are between the last filled and the first empty level on four k-points that include Γ, after a search for lower electronic states, and HSE06's are on the r²SCAN+rVV10 structures. Optical permittivities and Born charges are by perturbation theory, on k-points that our DFT code refines. The ions' harmonic response, the stiffness and the Berry phases are by finite differences on the k-point (¼, ¼, ¼).", "definitions": "Permittivities are relative and at fixed strain, stiffnesses are at fixed field, and piezoelectric constants are the proper ones. All are those of one domain, with no part from moving walls, hopping defects or a change of phase. Axis 3 is c, from a cation to the anion that it bonds along c, and the tensors are averaged about it. d33f = e33/C33 and e31f = e31 − e33·C13/C33 are a clamped film's, kt² = e33²/(e33² + ε₀·ε33·C33), and the sound speed is the longitudinal one at open circuit. Stiffnesses are the slopes of the stress in the strained state, and C13 is that of σ3. The effective polar frequency is that at which one vibration with all the Born charges' strength would give the ions' part of the permittivity. The shifts are means along axis 3, for a field or a strain along it, and linearity is tested only there. Coordinations are Hoppe's effective ones.", "known_errors": ["Mean errors of r²SCAN+rVV10 against measurements at room temperature, with marks that were set beforehand: undoped wurtzites' stiffness, 5% on 15 values (mark 10%); undoped wurtzites' piezoelectric constants, 17% on 6 values (mark 20%); undoped wurtzites' static permittivity, 8% on 5 values (mark 15%); AlScN's stiffness, 5% on 14 values (mark 10%) and 8% on 6 changes with doping (mark 50%); AlScN's piezoelectric constants e, 10% on 11 values (mark 20%) and 22% on 2 changes with doping (mark 50%); AlScN's piezoelectric constants d, 13% on 7 values (mark 30%); d33 in wurtzite alloys other than AlScN, 57% on 4 values (mark 30%), which misses; their gain in d33, 37% on 6 changes with doping (mark 50%); AlN alloys' coupling, 36% on 7 values (mark 30%) and 65% on 2 changes with doping (mark 50%), which misses; AlN alloys' sound speed, 6% on 5 values (mark 7%) and 20% on 3 changes with doping (mark 50%); AlN alloys' static permittivity, 19% on 8 values (mark 20%); wurtzites' optical permittivity, 12% on 11 values (mark 10%) and 37% on 5 changes with doping (mark 50%), which misses.", "For AlN and its alloys alone, the sizes were off by these amounts: static permittivity −35 to +15% (9 values); constants e −13 to +24% (14 values); constants d −22 to +28% (9 values); coupling −4 to +94% (7 values); stiffness −16 to +14% (19 values); optical permittivity −6 to −3% (3 values).", "Most alloys' measured values are films' or resonators', and laboratories differ by up to about half, so that error may not all be the method's. Strained films, GaN's piezoelectric constants and hosts other than AlN, GaN and ZnO weren't checked against measurements.", "Against denser k-meshes, in three alloys, the semilocal permittivities, stiffnesses and e33 moved by 0.2% at most, and the shears' e by under 2%.", "In 8 polar cells VASP, along our DFT code's patterns of shifts, differed on average by 12.6% in the ions' part of ε33, 1.2% in e33 and 0.3% in C33.", "In 12 nitride alloys, the standard deviation between two or three quasi-random arrangements was 0 to 8% in e33, 1 to 12% in d33f and 0 to 5% in ε33."], "phases": {"wurtzite": {"static_permittivity_33": {"r²SCAN+rVV10": 10.19, "r²SCAN": 10.23, "PBEsol": 10.92, "LDA": 10.65}, "static_permittivity_11": {"r²SCAN+rVV10": 8.08, "r²SCAN": 8.09, "PBEsol": 8.63, "LDA": 8.45}, "optical_permittivity_33": {"r²SCAN+rVV10": 4.74, "r²SCAN": 4.72, "PBEsol": 5.18, "LDA": 5.09}, "optical_permittivity_11": {"r²SCAN+rVV10": 4.46, "r²SCAN": 4.45, "PBEsol": 4.86, "LDA": 4.79}, "e33_C_per_m2": {"r²SCAN+rVV10": 1.48, "r²SCAN": 1.43, "PBEsol": 1.54, "LDA": 1.62}, "e31_C_per_m2": {"r²SCAN+rVV10": -0.76, "r²SCAN": -0.74, "PBEsol": -0.78, "LDA": -0.81}, "e15_C_per_m2": {"r²SCAN+rVV10": -0.46, "r²SCAN": -0.44, "PBEsol": -0.48, "LDA": -0.5}, "d33f_pm_per_V": {"r²SCAN+rVV10": 4.11, "r²SCAN": 3.98, "PBEsol": 4.65, "LDA": 4.65}, "e31f_C_per_m2": {"r²SCAN+rVV10": -1.25, "r²SCAN": -1.21, "PBEsol": -1.33, "LDA": -1.39}, "thickness_coupling_kt2_percent": {"r²SCAN+rVV10": 6.3, "r²SCAN": 5.9, "PBEsol": 6.9, "LDA": 7.4}, "C33_GPa": {"r²SCAN+rVV10": 360, "r²SCAN": 359, "PBEsol": 332, "LDA": 348}, "C11_GPa": {"r²SCAN+rVV10": 388, "r²SCAN": 387, "PBEsol": 360, "LDA": 376}, "C12_GPa": {"r²SCAN+rVV10": 167, "r²SCAN": 164, "PBEsol": 161, "LDA": 169}, "C13_GPa": {"r²SCAN+rVV10": 120, "r²SCAN": 118, "PBEsol": 118, "LDA": 126}, "C44_GPa": {"r²SCAN+rVV10": 99, "r²SCAN": 99, "PBEsol": 89, "LDA": 92}, "sound_speed_along_c_km_per_s": {"r²SCAN+rVV10": 9.58, "r²SCAN": 9.57, "PBEsol": 9.27, "LDA": 9.4}, "gap_eV": {"r²SCAN+rVV10": 3.2, "r²SCAN": 3.22, "PBEsol": 2.75, "LDA": 2.75, "HSE06": 3.99}, "lattice_constants_A": {"r²SCAN+rVV10": [3.108, 5.071], "r²SCAN": [3.111, 5.078], "PBEsol": [3.116, 5.081], "LDA": [3.092, 5.04]}, "what_explains_them_in_r²SCAN+rVV10": {"c_over_a": 1.632, "mean_u": 0.3795, "least_and_most_buckling_of_a_column_A": [0.4, 0.68], "volume_per_cation_site_A3": 21.21, "density_g_per_cm3": 4.18, "by_element": {"Al": {"coordination": 4.0, "bond_A": 1.878, "bader_charge_e": 2.5, "born_charge_11_33_e": [2.55, 2.7], "shift_against_N_pm_per_MV_per_cm": 0.21, "shift_against_N_pm_per_percent_of_strain": 0.79}, "Mg": {"coordination": 4.0, "bond_A": 2.029, "bader_charge_e": 1.69, "born_charge_11_33_e": [1.83, 2.03], "shift_against_N_pm_per_MV_per_cm": 0.24, "shift_against_N_pm_per_percent_of_strain": 1.2}, "Hf": {"coordination": 4.0, "bond_A": 2.021, "bader_charge_e": 2.31, "born_charge_11_33_e": [3.55, 3.92], "shift_against_N_pm_per_MV_per_cm": 0.35, "shift_against_N_pm_per_percent_of_strain": 2.14}, "N": {"coordination": 3.9, "bond_A": 1.896, "bader_charge_e": -2.42, "born_charge_11_33_e": [-2.58, -2.74]}}, "mean_stress_in_the_plane_GPa": -8.9, "effective_polar_frequency_11_33_per_cm": [670, 581], "ions'_part_of_the_permittivity_33": {"linear": 5.45, "between fields of ±1 MV/cm": 5.45}, "with_the_ions_clamped": {"e33_C_per_m2": -0.54, "C33_GPa": 470}, "ions'_part_of_e33_C_per_m2": {"linear": 2.02, "between strains of ±0.5%": 2.02}}}}, "changes": {"from": "AlN with Mg on 8.33% of the cation sites and Hf on 8.33% of the cation sites, as a (0001) film at 0% biaxial strain", "the wurtzite phase's static permittivity along c": {"r²SCAN+rVV10": -0.57, "r²SCAN": -0.56, "PBEsol": -0.65, "LDA": -0.63, "methods_agree_on_the_sign": "yes"}, "the wurtzite phase's e33, in C/m²": {"r²SCAN+rVV10": -0.43, "r²SCAN": -0.42, "PBEsol": -0.46, "LDA": -0.46, "methods_agree_on_the_sign": "yes"}, "the wurtzite phase's d33 with its plane clamped, in pm/V": {"r²SCAN+rVV10": -2.15, "r²SCAN": -2.09, "PBEsol": -2.52, "LDA": -2.5, "methods_agree_on_the_sign": "yes"}, "the wurtzite phase's thickness coupling kt², in %": {"r²SCAN+rVV10": -4.8, "r²SCAN": -4.6, "PBEsol": -5.4, "LDA": -5.5, "methods_agree_on_the_sign": "yes"}, "the wurtzite phase's C33, in GPa": {"r²SCAN+rVV10": 55, "r²SCAN": 54, "PBEsol": 54, "LDA": 58, "methods_agree_on_the_sign": "yes"}}, "r²SCAN+rVV10_structure_of_the_wurtzite_phase": {"cell_A": [[9.323, 0.0, 0.0], [0.0, 10.765, 0.0], [0.0, 0.0, 10.143]], "fractional_positions": {"Al": "0.9992 0.9998 0.9973; 0.1658 0.2467 0.9976; 0.0018 0.1615 0.2502; 0.1644 0.4077 0.2489; 0.9991 0.9987 0.5010; 0.1637 0.2448 0.5014; 0.9997 0.1653 0.7495; 0.1644 0.4122 0.7523; 0.0047 0.5022 0.9940; 0.1600 0.7555 0.9955; 0.0015 0.6724 0.2540; 0.1629 0.9253 0.2511; 0.9969 0.5008 0.5090; 0.1609 0.7583 0.5044; 0.0005 0.6683 0.7493; 0.1651 0.9193 0.7499; 0.3329 0.0001 0.9960; 0.5015 0.2482 0.9987; 0.3320 0.1676 0.2488; 0.5011 0.4032 0.2479; 0.5027 0.2429 0.5011; 0.3343 0.1633 0.7495; 0.3323 0.4924 0.0009; 0.5001 0.7553 0.9902; 0.5010 0.9296 0.2540; 0.5026 0.7584 0.5102; 0.4986 0.9194 0.7502; 0.8323 0.2463 0.9922; 0.6664 0.1595 0.2522; 0.6689 0.9980 0.5012; 0.8335 0.2450 0.5063; 0.6650 0.1652 0.7489; 0.8346 0.4161 0.7537; 0.6635 0.4992 0.9904; 0.8380 0.7530 0.9922; 0.8366 0.9232 0.2523; 0.6717 0.4982 0.5135; 0.8369 0.7526 0.5082; 0.6691 0.6692 0.7503; 0.8353 0.9178 0.7503", "Mg": "0.3324 0.0027 0.4999; 0.5011 0.4102 0.7540; 0.3308 0.6697 0.7591; 0.6672 0.0004 0.9971", "Hf": "0.3279 0.6706 0.2298; 0.3329 0.4964 0.4970; 0.8377 0.4129 0.2473; 0.6685 0.6744 0.2513", "N": "0.9991 0.0023 0.1861; 0.1622 0.2471 0.1860; 0.9973 0.1651 0.4379; 0.1490 0.4110 0.4346; 0.9989 0.0025 0.6873; 0.1650 0.2480 0.6890; 0.0001 0.1662 0.9370; 0.1659 0.4136 0.9405; 0.0134 0.5086 0.1845; 0.1504 0.7626 0.1841; 0.9985 0.6639 0.4403; 0.1544 0.9146 0.4328; 0.0004 0.4994 0.6941; 0.1554 0.7567 0.6873; 0.0011 0.6654 0.9368; 0.1650 0.9187 0.9394; 0.3314 0.0022 0.1891; 0.5034 0.2423 0.1885; 0.3318 0.1825 0.4317; 0.5184 0.4112 0.4354; 0.3306 0.9990 0.6995; 0.4994 0.2366 0.6827; 0.3329 0.1681 0.9404; 0.4980 0.4158 0.9542; 0.3331 0.4833 0.1972; 0.5026 0.7682 0.1796; 0.3335 0.6793 0.4367; 0.5111 0.9131 0.4360; 0.3220 0.4948 0.6892; 0.5094 0.7543 0.6915; 0.3296 0.6636 0.9734; 0.4895 0.9138 0.9341; 0.6701 0.9986 0.1992; 0.8341 0.2380 0.1837; 0.6709 0.1652 0.4393; 0.8344 0.4149 0.4484; 0.6697 0.9993 0.6892; 0.8343 0.2508 0.6915; 0.6661 0.1778 0.9324; 0.8363 0.4178 0.9465; 0.6573 0.4976 0.1827; 0.8450 0.7568 0.1841; 0.6685 0.6648 0.4515; 0.8350 0.9140 0.4402; 0.6776 0.5046 0.6947; 0.8353 0.7507 0.6919; 0.6681 0.6677 0.9432; 0.8449 0.9124 0.9336"}}, "run_times": ["one phase's search with PET-MAD, and its r²SCAN+rVV10 relaxations in our DFT code, 2 runs (96 atoms): 154 to 206 s each on 8 vCPUs (AMD EPYC).", "one phase's r²SCAN+rVV10 relaxations in our DFT code as a clamped film, with starts and steps from PET-MAD (96 atoms): 111 s on 8 vCPUs (AMD EPYC).", "r²SCAN+rVV10 relaxations and responses to fields and strains, for 1 phase, in our DFT code (96 atoms): 1,162 s on 16 vCPUs (Intel Xeon).", "the phases relaxed again in r²SCAN, in our DFT code, with steps from PET-MAD (96 atoms): 48 s on 8 vCPUs (AMD EPYC).", "r²SCAN relaxations and responses to fields and strains, for 1 phase, in our DFT code (96 atoms): 996 s on 16 vCPUs (Intel Xeon).", "the phases relaxed again in PBEsol, in our DFT code, with steps from PET-MAD (96 atoms): 58 s on 8 vCPUs (AMD EPYC).", "PBEsol relaxations and responses to fields and strains, for 1 phase, in our DFT code (96 atoms): 364 s on 16 vCPUs (Intel Xeon).", "the phases relaxed again in LDA, in our DFT code, with steps from PET-MAD (96 atoms): 43 s on 8 vCPUs (AMD EPYC).", "LDA relaxations and responses to fields and strains, for 1 phase, in our DFT code (96 atoms): 322 s on 16 vCPUs (Intel Xeon 6975P-C).", "HSE06 single points in our DFT code, with a search for lower electronic states (96 atoms): 11 s on one H100."]}